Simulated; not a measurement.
{"formula": "Au5Zn4Sn", "space_group": "P4/mmm", "property": "optical response and colour of a metal", "method": {"name": "r²SCAN", "program": "dft", "known_error": "In our tests on 21 metals, its reflectance near 633 nm missed the measured one by 4 percentage points in the median, but by 19 to 28 in copper, TiN and AuAl₂, and in an earlier test by 38 in VN."}, "notes": ["The spectrum is that of independent particles, without local fields or spin–orbit coupling. The free electrons' damping isn't calculated, but taken as 0.1 eV. The transitions between bands are smeared by 0.1 eV, and their lifetimes, which would smooth peaks and dips, are left out.", "A reflectance is a flat surface's at normal incidence, and the colour is that of its mirror reflection in daylight. They and ε are means over polarisations. The film is free-standing and has that mean ε, and the sunlight is AM1.5G. The sphere is far smaller than the wavelength, and a value for a range is a mean over photon energy.", "r²SCAN puts the filled d bands of Au too high, so any transitions from them begin too low, in a true metal by some tenths of an eV.", "The lowest plasmon is taken as the first energy at which ε₁ rises through zero with an ε₂ under 2, or under 5 if that zero is sharp. The strongest peak of energy loss can lie far higher. Over 8 eV ε₁ often grazes zero, so the plasmon can be many eV wide, and another zero could have counted. Its energy hasn't been tested against measurement."], "values": {"unscreened_plasma_energy_of_free_electrons_eV": 7.25, "least_unscreened_plasma_energy_over_polarisations_eV": 6.79, "polarisation_of_plasmon_and_onset": "none, as they are those of the mean ε", "lowest_plasmon_eV": 11.65, "interband_onset_eV": null, "reflectance_percent": {"450 nm": 78, "550 nm": 82, "633 nm": 80, "650 nm": 80}, "permittivity_at_633_nm": {"ε1": -29, "ε2": 24}, "interband_ε2": {"0.5 eV": 89, "0.75 eV": 84, "1 eV": 65, "1.25 eV": 48, "1.5 eV": 34, "2 eV": 22, "3 eV": 7.2, "5 eV": 3.8}, "plasmonic_quality_−ε1/ε2_at_633_nm": 1.2, "colour_CIELAB": {"L*": 93, "a*": -2, "b*": 2, "C*": 3}, "sunlight_absorbed_by_an_opaque_piece_percent": 18, "daylight_through_a_10_nm_film_percent": 17, "width_of_hyperbolic_range_eV": 0.0, "absorption_of_a_small_sphere_in_water_um2_per_um3": {"400 to 700 nm": 9.1, "700 to 1350 nm": 2.0}, "mean_interband_ε2_from_800_to_2500_nm": 62}, "structure": {"cell": {"a": 3.226, "c": 16.19}, "sites": [["Au", "1a", 0, 0, 0], ["Au", "2g", 0, 0, 0.1867], ["Au", "2g", 0, 0, 0.3717], ["Zn", "2h", 0.5, 0.5, 0.0928], ["Zn", "2h", 0.5, 0.5, 0.2794], ["Sn", "1d", 0.5, 0.5, 0.5]], "relaxed_in": "r²SCAN", "starting_structure": "a calculated one from the Alexandria database"}, "ground_state": {"method": "r²SCAN", "program": "dft", "energy_above_hull_meV_per_atom": 67, "magnetic_order": "none"}, "notes_on_the_results": {"notes": ["The free electrons' plasma energy is 7.25 eV (7.5 across c and 6.8 along c). The mean ε₁ first rises through zero at 7.78 eV, but with an ε₂ of 3.2 that is too damped to count as a plasmon. With such a loss a zero counts only if its width is under a fifth of its energy, and this one's width is more than that energy. The lowest zero that is sharp, or has little loss, is the plasmon at 11.65 eV.", "The mean ε₂ of the transitions between bands is already over 1 at 0.3 eV, the lowest energy that is looked at, so no onset is given. A clear window, in which it stays under 1 just above the plasmon, is looked for only where the plasmon lies under 5 eV.", "At 633 nm, depending on the polarisation, it reflects 78% across c and 84% along c, a contrast of 6 points.", "Between 0.5 and 5 eV, a small sphere of it in water absorbs with its most prominent peak at 4.41 eV, where its cross-section for each volume is 138 μm² per μm³ and ε is −3.5 + 3.2i for the polarisation that absorbs most. The sphere's plasmon needs ε₁ near −3.5 and a small ε₂.", "From 7.66 eV to 8 eV, the highest that is looked at, ε₁ is negative for one polarisation and positive for another. But to count as hyperbolic it has to be larger in size than ε₂ in both, and no such range is 0.05 eV wide. Within that stretch it comes nearest at 7.74 eV, where ε is −0.08 + 3.2i across c and 0.09 + 3.1i along c."]}, "run_times": {"this_property": ["r²SCAN single point with independent-particle optics (10 atoms, 392 k-points, 132 bands, k·p interpolation between the k-points): 3.5 min on 4 vCPUs (Intel Xeon)."]}}